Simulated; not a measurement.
{"formula": "TlHSO4", "space_group": "P2_1/m", "property": "refractive index and optical absorption", "method": {"name": "r²SCAN by independent particles, moved to HSE06's gap, without excitons, local fields, phonons or spin–orbit coupling", "program": "dft", "known_error": "In our tests on 54 crystals with direct gaps over 1.2 eV, it missed the refractive index measured below the gap by 3% on average, while Abbe numbers were about a quarter too high, and absorption near the edge was often only half the measured."}, "notes": ["If p, d or f levels of Tl form a band edge, spin–orbit coupling mixes them, which can shrink the spread between polarisations.", "The onsets share the error of HSE06's gap. In our tests on 56 compounds of Tl, Pb or Bi, HSE06 without spin–orbit coupling missed the measured gap by 0.5 eV on average, and was usually too wide.", "Coordinates of k are in the reciprocal axes of the conventional cell.", "The remaining notes are on the crystal's structure and ground state.", "The gap in r²SCAN is typically 20 to 30% too narrow, by our tests.", "With spin–orbit coupling a gap in r²SCAN is usually too narrow, so it needn't be nearer the real one than the gap without."], "caution": "Some of these results are doubtful; see the notes after them.", "structure": {"cell": {"a": 5.257, "b": 5.668, "c": 6.846, "beta": 101.34}, "sites": [["Tl", "2e", 0.4928, 0.25, 0.7085], ["H", "2a", 0, 0, 0], ["S", "2e", 0.9699, 0.25, 0.2576], ["O", "2e", 0.2532, 0.25, 0.3059], ["O", "2e", 0.842, 0.25, 0.4257], ["O", "4f", 0.1214, 0.5355, 0.8715]], "relaxed_in": "r²SCAN", "starting_structure": "a calculated one, made by putting other elements into a structure from the Materials Project or the Crystallography Open Database and relaxing it with the learned potential PET-OMat"}, "values": {"refractive_index_at_long_wavelengths": 1.74, "electronic_permittivity": 3.01, "refractive_index_at_589_nm": 1.76, "refractive_index_at_589_nm_by_polarisation": {"along b": 1.74, "at 44° from a": 1.75, "at 32° from c": 1.79}, "birefringence_at_long_wavelengths": 0.056, "birefringence_at_589_nm": 0.056, "abbe_number": 45, "onset_of_direct_absorption_at_1_per_μm_eV": 5.95, "onset_above_band_gap_eV": 0.09, "onset_of_direct_absorption_at_10_per_μm_eV": 6.43, "direct_absorption_at_589_nm_per_μm": 0, "efficiency_of_an_ideal_solar_cell_0.5_μm_thick_by_direct_absorption_percent": 0.0}, "measured": ["Measured on TlHSO4 (β): refractive index 1.679 (at 589 nm, middle principal value).", "Measured on TlHSO4 (α): refractive index 1.682 (at 589 nm, least principal value).", "Measured on TlHSO4 (α): refractive index 1.69 (at 589 nm, middle principal value).", "Measured on TlHSO4 (β): refractive index 1.684 (at 589 nm, greatest principal value)."], "ground_state": {"method": "r²SCAN", "program": "dft", "energy_above_hull_meV_per_atom": 12, "magnetic_order": "none"}, "notes_on_the_results": {"notes": ["Every transition is moved up by 0.78 eV, which makes the least direct gap 5.93 eV, as in HSE06. The band gap in HSE06 is 5.86 eV, and without phonons nothing is absorbed between the two.", "The transition across r²SCAN's least direct gap, at a point near k = (0, 0.43, 0.5), is allowed: its Kane energy 2|p|²/m is 1.11 eV, as a mean over polarisations.", "Some polarisation reaches 1 per μm at 5.93 eV, and at 6.17 eV all of them do, a spread of 0.24 eV. The first polarisation lies along b and the last at 22° from a, 90° apart.", "Up to 13 eV, the mean ε₂, smoothed by 0.1 eV, has peaks of 4.7 at 8.1 eV and 3.8 at 11.2 eV.", "Spin–orbit coupling, which is left out, narrows the least direct gap by 0.25 eV, and may move the onsets by as much.", "The remaining notes are on the crystal's structure and ground state.", "The crystal lies 12 meV per atom above another structure of this formula, one built by analogy with a form of CsHSO₄, in space group P2_1/c."]}, "run_times": {"this_property": ["HSE06 single point with band energies (14 atoms, 30 k-points, bands at 9 k-points): 8 s on 16 vCPUs (AMD EPYC).", "r²SCAN single point with independent-particle optics (14 atoms, 90 k-points, 87 bands, k·p interpolation between the k-points): 50 s on 4 vCPUs (Intel Xeon).", "r²SCAN single point with independent-particle optics (14 atoms, 90 k-points, 1 k-point for the optics, 28 empty bands): 27 s on 4 vCPUs (Intel Xeon).", "Together these used 7.3 vCPU-minutes."]}}